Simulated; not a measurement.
{"formula": "RaRu2O6", "space_group": "P-31m", "property": "magnetocrystalline anisotropy and orbital moments", "method": {"name": "r²SCAN with spin–orbit coupling, in the projected form, by second variation", "program": "dft", "known_error": "On insulators with first-row d³ or high-spin d⁵ ions in our tests, it missed the measured anisotropy by up to 0.35 meV per magnetic atom. On eight of those in the DFT code, second variation missed by up to 0.13 meV, which was half of that crystal's measured value, and gave the wrong sign for one with a tiny anisotropy. r²SCAN has no unique form for spins that can tilt. On 60 random magnets with small cells, in the DFT code but with older PAW data and coarser k-meshes, the spin–orbit part in its multicollinear form, which we trust less, differed from the projected form's by a median of 21%, and had the other sign for 6. In the projected form, second variation came within 10% of self-consistent runs for 56 of the 58 of those that had both."}, "notes": ["These values belong to the calculated collinear order, which may well not be the real one, and another order would have others.", "With so heavy an element, second variation can be a third off a self-consistent result.", "With 4d and 5d ions we have set three insulators against measurements, whose sizes are uncertain by a factor of two or three. For SrRu₂O₆ and NaOsO₃ r²SCAN gave the measured easy axis, but a smaller size, by up to about five times, or fifteen with canting left out. For (NH₄)₂ReF₆, with rubidium standing in for its ammonium, it gave about twice the size that a powder's susceptibility suggests, and the other sign.", "The anisotropy is for 0 K, and includes the dipolar energy. We haven't tested the orbital moments against measurements.", "The remaining notes are on the crystal's structure and ground state.", "Nearly all the compounds of Ra from which the hull is built are copies of like elements' compounds, so a missing competing phase is likelier than usual.", "The magnetic orders were compared without spin–orbit coupling, which is strong on Ru, and can change which is lowest.", "r²SCAN can choose the wrong magnetic order, or give one to a crystal that really has none."], "caution": "The crystal's structure or ground state is in some doubt; see the notes after the results.", "structure": {"cell": {"a": 5.262, "c": 5.813}, "sites": [["Ra", "1a", 0, 0, 0], ["Ru", "2d", "1/3", "2/3", 0.5], ["O", "6k", 0.3873, 0, 0.3176]], "relaxed_in": "r²SCAN", "starting_structure": "a guess, made by putting other elements into another crystal's structure, with its cell estimated from like compounds, by learned potentials and a fit to DFT's volumes"}, "values": {"anisotropy_constant_MJ_per_m3": 2.38, "anisotropy_energy_meV_per_magnetic_atom": 1.0, "easy_axis": "c", "direction_is_clear_of_the_known_error": true, "orbital_moments_μB": {"spins along c": {"Ru": -0.011}, "spins along b": {"Ru": -0.016}}}, "ground_state": {"method": "r²SCAN", "program": "dft", "energy_above_hull_meV_per_atom": 0, "magnetic_order": "antiferromagnetic", "kind_of_order_is_decided_in_this_method": false}, "notes_on_the_results": {"notes": ["In the calculated order, spins are opposed in all of the Ru–Ru pairs at 3.04 Å. The real crystal's pattern can be another.", "Spin–orbit coupling is added to the collinear state by second variation. In r²SCAN the spin moments within atomic spheres are Ru ±1.38 μB. Without spin–orbit coupling, and on a rough k-mesh, the gap is about 1.0 eV.", "The easiest direction is c. Spins along b cost 1.03 meV per magnetic atom more, and along [210], the hardest, 1.03. The barrier between the first two is K = 2.38 MJ/m³, to within about 0.03 from the k-points and their smearing. The order has less symmetry than the crystal, and these directions are for one of its domains.", "In meV per magnetic atom, the energy along b less that along c is made of +1.02 from spin–orbit coupling in second variation and +0.01 from the dipolar fields between the atoms (without a sample's shape). Half the change in each element's spin–orbit energy is Ra −0.06, Ru +1.06, O +0.06. That splits what two elements cause together equally between them, and would add up to the first part if second order were exact.", "Orbital moments are means over a site's atoms, projected on orthogonalised (Löwdin) atomic orbitals, in second variation, and positive where parallel to the atom's spin.", "The dipolar part is summed over the spin density of the run without spin–orbit coupling. It leaves out each atom's field on itself, taking an atom to be all the points that lie nearest to it.", "In its projected form, r²SCAN sees the spin density only along the direction that is being tested, so a tilt of the spins away from that direction has no exchange field.", "The finest k-mesh has 1,000 points, with a smearing of 0.05 eV. The directions are compared by their free energies at that smearing. The PAW data and the cutoff, of 594 eV, are the defaults of the DFT code.", "The remaining notes are on the crystal's structure and ground state.", "The magnetic order is undecided, since the states that were compared may fill their orbitals differently.", "Without a U, the gap in r²SCAN of a compound with moments on an open d shell can be several times too narrow."]}, "run_times": {"this_property": ["r²SCAN single point (9 atoms, 5×5×5 k-mesh, spin-polarised): 26 s on 4 vCPUs (Intel Xeon).", "NumPy and SciPy, dipolar sum over the spin density: 6 s on 4 vCPUs (Intel Xeon).", "r²SCAN single point with force-theorem magnetic anisotropy, continued from the converged state (9 atoms, 5×5×5 k-mesh, 10×10×10 k-mesh for the non-self-consistent bands, spin-polarised): 3.6 min on 4 vCPUs (Intel Xeon).", "Together these used 17 vCPU-minutes."]}}